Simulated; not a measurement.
{"fragment": "cyclo[CCHCH(O)CH2CH2CH]", "formula": "C6H7O", "face": "Ru(0001)", "about": "Part of a network of reactions for the thermal atomic layer deposition of Ru on itself. The slab was cut from the crystal at rev-vdW-DF2's lattice (a = 2.711, c = 4.276 Å), and is 6.4 Å thick, with its lowest 50% of atoms held. In rev-vdW-DF2's tests of this slab with Cl, CO and an adatom, a finer k-mesh than the energies' moved an energy of adsorption by up to 0.01 eV (0.5%), a wider cell (where the site was the same) by 0.01 eV (0.6%), and more held layers by 0.07 eV (3.3%), where the percentages are of those energies' mean size.", "method": "Plane-wave PAW DFT. rev-vdW-DF2 made the structures and vibrations, from starts that learned potentials proposed, and r²SCAN+rVV10, optB88-vdW and RPBE are single points on those structures. optB88-vdW is close kin to rev-vdW-DF2, so their agreement shows little, and RPBE has no dispersion, so it binds large fragments too weakly. A star marks what is adsorbed. Each fragment is alone in its cell on a clean face, where a film that grows is crowded and rough. Energies are electronic, with no zero-point energy unless they say so. The slab is Ru64, with its lowest 32 atoms held, in a cell of 1.02 nm² by 25 Å, with a dipole correction. Its k-mesh is 2×2 shifted for structures and 3×3 shifted for energies, which are extrapolated from a Gaussian smearing of 0.2 eV. Each energy had a search for lower electronic states. rev-vdW-DF2's also tested for a magnet, and the other methods have spin only where it found one. Free molecules and solids were relaxed in rev-vdW-DF2 too, in cells and meshes of their own, and each method has one cutoff for them and the slab. Atoms count as bonded within 1.22 times the sum of their covalent radii plus 0.1 Å, and hollows of different stacking aren't told apart. Wavenumbers are with the slab held still, so by the reduced mass the stretch of a bond to one of its atoms is too low, by up to about half where that atom is much the lighter.", "search": "The learned potential PET-MAD relaxed 112 starts, which were made by docking it at random sites. It then tried 96 changes to the lowest. Another learned potential relaxed 144 more starts. DFT relaxed 5 of the proposed structures.", "known_errors": ["Against 9 binding energies of H, O and small molecules on Ru, Rh and Ir, derived from measurements, the mean absolute error was 0.33 eV (29% of the mean size) in rev-vdW-DF2, 0.49 (43%) in r²SCAN+rVV10, 0.33 (29%) in optB88-vdW and 0.29 (25%) in RPBE. In rev-vdW-DF2, all of them were too strong. RPBE's error is mostly that of NH₃ and two alkanes, which it binds too weakly or not at all. In rev-vdW-DF2, 7 differences between them of over 0.2 eV (0.61 on average) were 25% off, and 100% had the right sign. So rev-vdW-DF2 missed our pass mark (0.2 eV and 25%, with differences under 50% off and 85% right in sign). Trends between faces are barely tested. No measured case had a halogen, a precursor or a large ligand, or was on Mo or a compound.", "A random 75 early fragments were searched again, about three times as hard and from another seed. In rev-vdW-DF2 that found a state over 0.1 eV lower (3% of a mean formation energy) in 6 of them, by at most 0.8 eV. The larger ones among them had had about 50 to 65 starts on PET-MAD, where later ones have 112."], "first_starts_that_became_something_else_on_PET-MAD": {"cyclo[C(O)CH2CH2CHCCH]* + H*": 13, "[C]1[CH][CH2][CH2][CH]2[O][CH]12*": 3, "cyclo[CCCH(O)CH2CH2CH]* + H*": 1, "cyclo[CCCH2CH2CH(O)CH]* + H*": 1}, "formation_energy_eV": {"reaction": "H2O(g) + 6 CH4(g) → cyclo[CCHCH(O)CH2CH2CH]* + 9.5 H2(g)", "rev-vdW-DF2": 4.95, "r²SCAN+rVV10": 5.52, "optB88-vdW": 4.98, "RPBE": 7.59, "range": "2.64 eV, 46% of their mean size (0.57 eV without RPBE)", "signs": "agree"}, "in_rev-vdW-DF2": {"bonded": "O to 2 Ru; C to 1 Ru (×2); C to 3 Ru", "bonds_to_the_slab_Å": {"O1–Ru(s)": [2.11, 2.19], "C4–Ru(s)": [2.11], "C6–Ru(s)": [2.11, 2.36, 2.41], "C7–Ru(s)": [2.19]}, "own_bonds_Å": {"O1–C2": 1.46, "C2–C4": 1.53, "C4–C6": 1.47, "C6–C7": 1.44, "C7–C9": 1.53, "C2–C12": 1.53, "C9–C12": 1.53}, "bader_charge_e": -0.93, "bader_charges_e": {"O1": -0.97, "C2": 0.46, "C4": -0.16, "C6": -0.29, "C7": -0.14, "C9": 0.04, "C12": 0.05}, "work_function_eV": {"clean": 5.3, "with_it": 4.54}, "d_band_centre_of_the_bonded_atoms_when_clean_eV": -1.46, "largest_move_of_a_slab_atom_Å": 0.12, "wavenumbers_cm-1": "96 121 170 196 219 310 324 349 437 457 529 578 628 706 715 783 798 854 877 907 927 990 1056 1058 1150 1158 1201 1239 1268 1286 1295 1318 1324 1408 1417 2838 2918 2930 2953 2962 2975 2979", "poses_and_their_eV_above_it_on_the_structures_mesh": [["O to 2 Ru; C to 1 Ru (×2); C to 3 Ru", 0.0], ["O to 2 Ru; C to 1 Ru (×2); C to 3 Ru", 0.06], ["O to 2 Ru; C to 1 Ru; C to 2 Ru (×2); H to 1 Ru", 0.08], ["O to 1 Ru; C to 1 Ru (×2); C to 2 Ru", 0.22]], "structure_Å": "O1 0.00 0.00 1.75; C2 0.03 -1.11 2.69; H3 0.98 -0.99 3.23; C4 0.02 -2.48 2.01; H5 0.79 -3.17 2.39; C6 -1.26 -3.13 1.69; C7 -2.49 -2.57 2.17; H8 -3.29 -3.30 2.38; C9 -2.50 -1.33 3.06; H10 -2.86 -0.46 2.49; H11 -3.24 -1.47 3.87; C12 -1.14 -1.00 3.68; H13 -0.92 -1.72 4.49; H14 -1.15 0.00 4.12; Ru(s) -1.22 0.13 0.03; Ru(s) 1.39 0.12 0.06; Ru(s) 0.13 -2.25 -0.08; Ru(s) -2.65 -2.22 0.01; Ru(s) -1.27 -4.54 0.11"}, "run_times": ["a search for a fragment's poses with the learned potential PET-MAD (78 atoms): 341 s on 16 vCPUs (AMD EPYC).", "relaxations with a learned potential, and not DFT (78 atoms): 18 s on one shared H100.", "rev-vdW-DF2 relaxation of a slab, 6 runs (64 to 78 atoms): 29 to 115 s each on 16 vCPUs (AMD EPYC).", "rev-vdW-DF2 single point on a slab, with a search for lower electronic states, 3 runs (64 to 78 atoms): 18 to 319 s each on 16 vCPUs (AMD EPYC).", "r²SCAN+rVV10 single point on a slab, with a search for lower electronic states, 2 runs (64 to 78 atoms): 115 to 135 s each on 16 vCPUs (AMD EPYC).", "optB88-vdW single point on a slab, with a search for lower electronic states, 2 runs (64 to 78 atoms): 35 to 48 s each on 16 vCPUs (AMD EPYC).", "RPBE single point on a slab, with a search for lower electronic states, 2 runs (64 to 78 atoms): 31 to 36 s each on 16 vCPUs (AMD EPYC).", "rev-vdW-DF2 force constants of an adsorbate by finite differences in the DFT code, 3 runs (78 atoms): 401 to 580 s each on 16 vCPUs (AMD EPYC)."]}